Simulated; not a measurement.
{"property": "XPS core-level shifts at a defect", "host": "rhombohedral LaAlO₃", "formula": "LaAlO3", "space_group": "R-3c", "defect": "a vacancy of Al next to a vacancy of O", "symbol": "v_Al–v_O(-3)", "charge": -3, "series": ["Core-level shifts of the host's atoms around native defects in rhombohedral LaAlO₃"], "method": "Every value is calculated by DFT, and not measured, in the plane-wave PAW program VASP 6.6.1. The cell has 160 sites, on a lattice from r²SCAN in our DFT code, with one mean-value k-point, a cutoff of 410 eV and the PAW files Al_GW, La and O. The start is the lowest state of this charge in an earlier search of many sites, shapes and spins, in r²SCAN and HSE06. Its relaxation is in the meta-GGA r²SCAN, as a closed shell. That state's bonds, charges and core levels are used to choose at most three atoms, within 5.5 Å of the defect. On that structure, r²SCAN, the screened hybrid HSE06 and the GGA PBEsol give each one's binding energy as the difference of two total energies (ΔSCF), without and with a whole core hole. Its electron leaves the cell, the valence electrons relax, and the atoms and the other core electrons are held. The hole has no spin, and there is no spin–orbit coupling. Such an energy holds a constant of the PAW file, so only its shift is given, from a reference in the same supercell. Our own code aligns each cell with the perfect one by its far atoms' core levels, and takes out the potential of a charged defect's images, as Kumagai and Oba's point charges (Phys. Rev. B 89, 195205) in the crystal's calculated static permittivity. Bader charges are from critic2, with the smooth valence density summed in the whole density's basins, so they can differ from all-electron ones. The warm-ups start from neutral atoms' density, which in a charged cell draws a harmless warning from VASP's mixer (BRMIX).", "definitions": "A positive shift is to a higher binding energy. It's that between two peaks of one sample, with one Fermi level, in the limit of few defects. A defect that moves the Fermi level also moves all the peaks together, which isn't counted. A charged defect's own potential is counted, with no screening by free carriers or by a nearby defect of the other sign. The initial-state part is from the Kohn–Sham core level in the ground state, and the screening part is the rest, which is negative where the electrons screen the hole better than at the reference. The final state is the one that an SCF with a closed shell reached, and there are no satellites, widths or intensities. Few atoms lie beside a dilute defect, so a shift doesn't show that its peak could be seen. A small v is a vacancy.", "lab_check": "This method missed its lab check, whose mark was a mean miss of 25%. On 36 shifts of a host's atom with one or two known bonds changed, r²SCAN's mean miss was 0.63 eV, or 56% of the measured shifts' mean size (59% in HSE06 and 52% in PBEsol). Of the 34 that were measured at 0.3 eV or more, it gave 33 the right sign and 1 almost no shift, but it gave the smaller shift of Si–H in silicon the wrong sign. All are lines of O, C, Si, Ge or As, so no metal's line was checked, and none was measured at a lone defect in a bulk crystal. They are of the same bond at a surface, at an interface or in a film, where its strain, screening and charge differ. Our shift was too large in 13 of the 14 where our defect was charged (mostly O–H), and too small in 15 of the 22 where it was neutral. On 6 shifts between two forms of a guest, mostly in heavily doped or implanted samples, r²SCAN's mean miss was 2.55 eV (89%), with every sign right. Most of that miss is from two shifts in SiO₂ between forms of opposite charge, which it made about 2.5 times too large.", "known_error": "In our tests in r²SCAN, a cell about twice as large moved 35 shifts at 16 charged defects by a mean 0.02 eV (1.5% of their mean size) and at most 0.08, and 12 shifts at 6 neutral ones by a mean 0.04 eV (6%) and at most 0.15, at a deep defect in silicon. A cutoff of 600 eV with harder PAW files for the light elements moved 20 shifts by a mean 0.01 eV (0.7%). Like atoms' core levels in the perfect cells differ by up to 0.04 eV, and mostly by under 0.01, so a shift of under 0.1 eV means little. Searching 61 defects again, with three times the random moves, found a lower state at 7 of their 183 stable charges (4%).", "notes": ["Any electrons in the empty site are counted in its neighbours' Bader charges, and can be shared out unevenly among like atoms, so only their sum is reliable.", "In our tests on a few gas molecules, the frozen core of this PAW file for Al put two Al 2p shifts a mean 0.15 eV (12%) off all-electron ΔSCF's in PySCF."], "lines": [{"line": "Al 2p", "atom": "Al1", "which": "the Al whose bonds the defect changes most, or one of several such, which is on or near a site of its own, 1.9 Å from the nearest part of the defect", "neighbours_in_r²SCAN": "5 O at 1.91 to 1.92 Å", "Bader_charge_in_r²SCAN_e": 1.76, "against": "the line of Al in the perfect crystal", "shift_eV": {"r²SCAN": -1.11, "HSE06": -1.12, "PBEsol": -0.95}, "agreement_between_methods": "The three methods agree on the sign. They span 0.17 eV, or 16% of their mean size.", "parts_in_r²SCAN_eV": {"initial_state": -0.44, "screening": -0.67}, "alignment_and_images_included_in_r²SCAN_eV": -0.44, "reference_sites_in_r²SCAN": [{"neighbours": "6 O at 1.90 Å", "Bader_charge_e": 2.52}]}, {"line": "O 1s", "atom": "O5", "which": "the O whose bonds the defect changes most, or one of several such, which is on or near a site of its own, 2.0 Å from the nearest part of the defect", "neighbours_in_r²SCAN": "1 Al at 1.81 Å and 4 La at 2.40 to 2.70 Å", "Bader_charge_in_r²SCAN_e": -1.46, "against": "the line of O in the perfect crystal", "shift_eV": {"r²SCAN": -1.22, "HSE06": -1.23, "PBEsol": -1.15}, "agreement_between_methods": "The three methods agree on the sign. They span 0.08 eV, or 7% of their mean size.", "parts_in_r²SCAN_eV": {"initial_state": -0.99, "screening": -0.23}, "alignment_and_images_included_in_r²SCAN_eV": -0.45, "reference_sites_in_r²SCAN": [{"neighbours": "2 Al at 1.90 Å and 4 La at 2.52 to 2.85 Å", "Bader_charge_e": -1.55}]}], "structure_in_r²SCAN": {"shape": "A 6-fold site of Al is empty. A 6-fold site of O is empty. The two empty sites are 1.90 Å apart.", "largest_force_eV_per_Å": 0.02, "triplet_above_the_closed_shell_at_this_structure_and_k_point_eV": 1.42, "nearest_and_most_shifted_atoms": {"columns": "atom, x, y and z (Å from the defect's middle), Bader charge (e), and initial-state shift (eV; Al 2p, La 3d and O 1s) from its own site in the perfect crystal, or for one of the defect's own atoms from its reference", "rows": ["Al1 -1.952 -1.233 1.623 +1.76 -0.44", "O2 -0.687 1.243 -1.690 -1.46 -0.95", "O3 0.814 1.974 0.627 -1.46 -0.96", "O4 2.241 1.001 -1.710 -1.45 -0.95", "O5 2.050 -0.645 0.663 -1.46 -0.99", "O6 0.537 -1.381 -1.672 -1.46 -0.98", "La7 -1.859 1.780 0.501 +1.96 -0.50", "La8 0.710 0.316 2.573 +2.00 -0.60", "La9 -1.863 -1.172 -1.585 +1.99 -0.65", "O10 -2.105 0.311 2.753 -1.58 -0.10", "O11 -0.526 -1.901 2.712 -1.58 -0.18", "O12 -3.407 -0.572 0.559 -1.58 -0.11", "O13 -1.824 -2.789 0.515 -1.58 -0.19", "La14 0.718 -2.637 0.487 +2.03 -0.72", "La15 0.697 0.312 -3.599 +2.13 -0.34", "La16 3.226 1.779 0.489 +2.13 -0.36"]}, "primitive_cell_Å": ["-2.6844 1.5498 4.3704", "-2.6844 -1.5498 -4.3704", "0.0000 -3.0997 4.3704"], "supercell_matrix": [[-1, 1, -1], [-1, 1, 3], [3, 1, -1]], "nearest_image_Å": 13.1}, "run_times": ["r²SCAN relaxation in VASP, with core levels and a triplet's single point (158 atoms): 2,499 s on 16 vCPUs (AMD EPYC).", "r²SCAN relaxation of the perfect cell in VASP, with core levels (160 atoms): 335 s on 16 vCPUs (Intel Xeon).", "r²SCAN single point in VASP, and its Bader charges in critic2, 2 runs (158 to 160 atoms): 338 to 467 s each on 16 vCPUs (AMD EPYC, Intel Xeon).", "r²SCAN single points without a core hole and with each, in VASP, from a semilocal warm-up, 3 runs (158 to 160 atoms): 584 to 1,114 s each on 16 vCPUs (AMD EPYC, Intel Xeon).", "HSE06 single point without a core hole, in VASP, from a semilocal warm-up, 2 runs (158 to 160 atoms): 1,515 to 1,939 s each on 16 vCPUs (AMD EPYC, Intel Xeon).", "HSE06 single point with a core hole, in VASP, from a semilocal warm-up, 4 runs (158 to 160 atoms): 1,308 to 3,274 s each on 16 vCPUs (AMD EPYC, Intel Xeon).", "PBEsol single points without a core hole and with each, in VASP, from a semilocal warm-up, 3 runs (158 to 160 atoms): 439 to 744 s each on 16 vCPUs (AMD EPYC).", "PBEsol single point without a core hole, in VASP, from a semilocal warm-up (160 atoms): 353 s on 16 vCPUs (AMD EPYC)."]}